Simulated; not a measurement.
{"material": "amorphous SiO₂/largely crystalline HfO₂ with an oxide layer of 50% C and 50% Ta", "family": "dipole layers between amorphous silica and largely crystalline hafnia", "design": {"dopant": "Ta", "codopant": "C", "share": 50}, "added_cations_1e14_per_cm2": {"C": 3.63, "Ta": 3.63}, "method": "Learned potentials made this structure. NEP89 quenched the two films, and PET-MAD relaxed them, and then, with every mass set to 25 u, melted the middle of the stack at 5000 K, held it at 3200 K for 4.5 ps, cooled it to 1400 K in 9 ps and then to 100 K, and relaxed it. r²SCAN at 500 eV (PAW, Γ point, dipole correction) then relaxed it for up to 12 steps, towards 0.12 eV/Å. Atoms tagged 0 stayed where the potentials put them, and those tagged 2 moved as one body. The undoped stacks' and crystalline oxides' values were calculated beforehand in the DFT code, with the same PAW files. A threshold shift is the vacuum step of a blank, which is the same stack with a layer of HfO₂, less this stack's. In trials with C alone, no chain of bonds joined the silica to the hafnia in 12 of 16 cells. The shift of such a cell is that of two separate faces with the oxide between them, and not of a bonded gate stack. About half of the carbon was free CO₂.", "check_against_measurements": "This method missed its check: for six elements, differences between mean shifts were 0.32 V off, where 0.25 was allowed and predicting no change gives 0.44. That supports a large change's direction, and not its size. The other quantities are unchecked.", "limits": "There is no silicon channel, gate metal or fixed charge, and the layer was put at the interface by hand. The potentials have no explicit long-range electrostatics. PET-MAD's energies favour large dipoles more than r²SCAN's do, so it probably exaggerates differences between layers. The slab's free faces can set its gap. The melt's height is fixed by an assumed volume for each oxide, which the added thickness mostly repeats.", "note": "This is one small glass. Its step scatters from glass to glass by 0.6 to 1.2 V, depending on the layer, so only the mean of many is a prediction. A state's shares are as the DFT code divides it among the atoms, and another division would give other shares.", "zero_of_the_shifts": "The blank only adds HfO₂ to HfO₂, which should shift nothing, yet its vacuum step lies 0.26 ± 0.05 V from that of the stack with no layer, for an unknown cause. So the zero of these shifts is unsure by about that much, and those from the blank were mostly more negative than the measured ones.", "threshold_shift_of_all_cells_V": {"mean": -0.28, "standard_error": 0.088, "cells": 122, "mean_from_the_stack_with_no_layer": -0.017}, "r2SCAN": {"vacuum_step_hafnia_less_silica_eV": -2.371, "slab_gap_eV": 3.663, "highest_filled_state_shares": {"Si": 0.03, "O": 0.96, "Hf": 0.0, "Ta": 0.01, "C": 0.0}, "lowest_empty_state_shares": {"Si": 0.0, "O": 0.39, "Hf": 0.6, "Ta": 0.01, "C": 0.0}, "threshold_shift_V": 0.766, "largest_force_left_eV_per_angstrom": 0.768, "dopants": {"C": {"effective_coordination_number": 2.24, "oxygen_bond_angstrom": 1.189, "share_of_its_oxygens_on_Si": 0.11, "share_of_its_oxygens_on_Hf": 0.22}, "Ta": {"effective_coordination_number": 4.5, "oxygen_bond_angstrom": 1.92, "share_of_its_oxygens_on_Si": 0.5, "share_of_its_oxygens_on_Hf": 0.4}}, "Si_O_Si_bridges": 40, "oxygens_on_one_Si": 16, "O_O_bonds": 0}, "structure_from_the_learned_potentials": {"cell_angstrom": [10.5, 10.5, 30.0], "elements": "Si Si O O Si O O Si O Si Si Si O O O O Si Si O O O O Si O O O O O Si O Si O O O O O Si O Si O Si O O O O O O O O O Si O Si Si Si Si O Si O O O O O Si Si O O O O O O Si O Hf O Hf O O O O O O O O O Hf O Hf Hf O O O O O O Hf Hf O Hf Hf O O O O O O Hf Hf O Hf Hf Hf O O Hf O Hf O O Hf O Hf O O Hf Hf O Hf O O O O O O Hf O O O O Hf O Hf O O O O O O Ta O O O O C Ta O O O O O C C C Ta O O O Ta O O", "tags": "01100001000110100010110101011010010101101011100000010111000111101101010122212111112121121221121211112112222111212221222222221211222111221122111111111111111111111111111111", "positions_angstrom": [[4.136, 7.156, 6.313], [6.537, 7.631, 12.548], [7.343, 6.164, 17.355], [8.192, 3.64, 8.631], [0.783, 10.255, 5.964], [3.46, 0.611, 8.997], [5.888, 6.121, 8.531], [4.173, 6.214, 11.636], [10.328, 5.417, 7.909], [1.398, 2.364, 6.458], [1.23, 7.497, 5.884], [4.678, 8.794, 17.818], [7.928, 7.298, 11.804], [1.045, 3.868, 6.034], [2.576, 2.892, 9.931], [9.166, 0.664, 8.83], [3.33, 0.616, 7.389], [4.938, 7.411, 8.928], [3.887, 9.932, 13.973], [4.761, 0.127, 6.85], [4.124, 5.297, 18.505], [0.862, 8.994, 19.909], [5.347, 4.935, 7.509], [3.09, 0.983, 11.643], [4.253, 4.158, 8.418], [5.727, 0.895, 12.246], [7.31, 9.97, 7.066], [1.446, 6.79, 9.83], [9.246, 6.726, 11.039], [4.71, 5.647, 6.193], [8.555, 3.645, 10.255], [0.608, 2.029, 7.839], [0.932, 1.259, 5.329], [1.027, 0.744, 10.045], [3.703, 7.352, 7.871], [4.15, 4.763, 11.01], [5.804, 9.42, 7.134], [5.156, 2.59, 10.391], [8.856, 5.622, 17.607], [8.168, 1.87, 6.684], [10.416, 1.584, 9.254], [9.794, 10.191, 6.561], [5.403, 3.325, 13.107], [7.461, 2.98, 11.296], [2.485, 8.845, 11.534], [0.265, 6.257, 5.44], [1.03, 7.616, 7.513], [5.348, 8.243, 6.066], [2.071, 10.156, 6.983], [5.714, 8.797, 8.638], [7.937, 3.423, 7.057], [9.91, 2.745, 10.257], [8.584, 0.428, 7.308], [2.545, 1.277, 10.187], [4.018, 3.62, 9.914], [1.676, 7.45, 11.348], [6.418, 3.913, 6.881], [10.377, 4.962, 6.347], [2.784, 7.264, 5.456], [4.423, 7.256, 10.413], [0.087, 7.217, 11.878], [8.976, 5.12, 10.833], [0.576, 9.57, 17.131], [0.256, 6.779, 8.678], [5.967, 2.407, 11.798], [5.739, 8.858, 11.975], [2.973, 2.084, 6.76], [9.444, 7.3, 9.502], [0.846, 8.879, 5.113], [4.903, 7.411, 17.027], [8.918, 4.305, 6.102], [5.46, 3.364, 14.72], [3.578, 0.269, 24.823], [10.198, 7.267, 23.359], [6.064, 2.017, 23.059], [8.032, 5.643, 20.902], [6.062, 5.516, 23.066], [7.684, 3.588, 20.992], [9.1, 4.14, 17.044], [8.611, 0.747, 16.698], [1.223, 5.174, 18.249], [2.278, 6.789, 20.643], [0.813, 9.015, 23.067], [6.051, 9.196, 18.652], [0.811, 5.518, 23.072], [9.362, 9.007, 20.578], [9.745, 1.705, 13.855], [2.285, 2.018, 24.451], [1.095, 0.331, 18.856], [8.827, 3.766, 24.828], [8.788, 2.022, 22.863], [4.912, 10.498, 21.277], [0.19, 5.453, 14.255], [3.54, 2.024, 22.867], [2.484, 0.329, 20.448], [10.198, 3.767, 23.356], [2.956, 2.292, 20.682], [4.697, 3.654, 21.198], [9.381, 2.074, 20.569], [6.166, 3.306, 19.705], [6.063, 9.016, 23.064], [10.074, 7.041, 21.242], [9.842, 6.767, 16.933], [3.539, 9.015, 22.87], [3.576, 3.766, 24.825], [8.785, 5.516, 22.871], [2.284, 5.516, 24.456], [2.753, 8.826, 20.786], [4.256, 10.035, 16.889], [6.071, 9.021, 20.705], [2.284, 9.015, 24.454], [7.826, 2.58, 16.807], [8.827, 0.27, 24.818], [8.825, 7.267, 24.829], [7.533, 9.015, 24.452], [8.798, 8.753, 18.472], [10.201, 0.267, 23.35], [6.386, 3.766, 24.877], [3.536, 5.516, 22.869], [7.535, 2.018, 24.448], [3.575, 7.266, 24.824], [4.951, 0.268, 23.353], [6.388, 0.269, 24.877], [1.136, 3.765, 24.883], [0.711, 5.502, 20.421], [7.533, 5.516, 24.454], [6.191, 5.383, 20.021], [4.019, 5.576, 20.54], [1.138, 0.268, 24.877], [1.135, 7.269, 24.887], [6.385, 7.267, 24.88], [2.344, 4.268, 20.587], [7.604, 7.636, 20.872], [10.035, 0.291, 21.383], [4.947, 3.766, 23.352], [8.787, 9.013, 22.869], [7.65, 10.25, 20.448], [9.641, 0.553, 19.059], [0.813, 2.019, 23.064], [4.948, 7.265, 23.353], [6.308, 3.849, 17.755], [7.666, 0.105, 18.354], [4.733, 7.446, 21.222], [10.151, 3.992, 21.241], [9.532, 10.498, 12.3], [9.256, 5.601, 19.229], [2.377, 1.309, 17.606], [2.677, 6.44, 12.219], [4.214, 1.403, 17.199], [2.093, 4.205, 16.343], [7.45, 8.774, 16.186], [1.139, 7.485, 14.841], [9.033, 8.553, 14.729], [1.672, 4.677, 17.293], [9.59, 8.637, 16.748], [0.91, 2.178, 19.88], [7.838, 2.138, 19.061], [5.47, 6.393, 12.629], [6.896, 7.989, 14.18], [4.399, 2.413, 15.608], [7.766, 8.459, 14.992], [9.643, 0.855, 13.069], [0.67, 6.472, 14.512], [4.173, 10.017, 12.279], [3.616, 8.656, 19.032], [6.155, 1.238, 17.483], [6.957, 2.934, 15.125], [5.498, 5.583, 17.196], [4.312, 2.221, 19.109], [5.176, 4.855, 15.482]]}, "structure_after_r2SCAN": {"cell_angstrom": [10.5, 10.5, 30.0], "elements": "Si Si O O Si O O Si O Si Si Si O O O O Si Si O O O O Si O O O O O Si O Si O O O O O Si O Si O Si O O O O O O O O O Si O Si Si Si Si O Si O O O O O Si Si O O O O O O Si O Hf O Hf O O O O O O O O O Hf O Hf Hf O O O O O O Hf Hf O Hf Hf O O O O O O Hf Hf O Hf Hf Hf O O Hf O Hf O O Hf O Hf O O Hf Hf O Hf O O O O O O Hf O O O O Hf O Hf O O O O O O Ta O O O O C Ta O O O O O C C C Ta O O O Ta O O", "tags": "01100001000110100010110101011010010101101011100000010111000111101101010122212111112121121221121211112112222111212221222222221211222111221122111111111111111111111111111111", "positions_angstrom": [[4.136, 7.156, 6.313], [6.508, 7.398, 12.549], [8.0, 5.154, 16.97], [8.192, 3.64, 8.631], [0.783, 10.255, 5.964], [3.46, 0.611, 8.997], [5.888, 6.121, 8.531], [4.178, 6.076, 11.57], [10.328, 5.417, 7.909], [1.398, 2.364, 6.458], [1.23, 7.497, 5.884], [5.174, 7.773, 17.34], [7.86, 7.25, 11.697], [1.045, 3.868, 6.034], [2.58, 2.824, 9.969], [9.166, 0.664, 8.83], [3.33, 0.616, 7.389], [4.938, 7.411, 8.928], [4.063, 10.163, 14.137], [4.761, 0.127, 6.85], [4.586, 4.164, 18.042], [1.396, 7.84, 19.384], [5.347, 4.935, 7.509], [3.096, 0.862, 11.649], [4.253, 4.158, 8.418], [5.735, 0.59, 11.874], [7.31, 9.97, 7.066], [1.458, 6.827, 9.822], [9.215, 6.647, 11.017], [4.71, 5.647, 6.193], [8.6, 3.571, 10.213], [0.608, 2.029, 7.839], [0.932, 1.259, 5.329], [1.026, 0.677, 10.042], [3.703, 7.352, 7.871], [4.187, 4.615, 10.992], [5.804, 9.42, 7.134], [5.203, 2.461, 10.172], [9.463, 4.486, 17.125], [8.168, 1.87, 6.684], [10.442, 1.552, 9.239], [9.794, 10.191, 6.561], [5.538, 2.939, 12.862], [7.535, 2.731, 11.129], [2.47, 8.751, 11.737], [0.265, 6.257, 5.44], [1.03, 7.616, 7.513], [5.348, 8.243, 6.066], [2.071, 10.156, 6.983], [5.714, 8.797, 8.638], [7.937, 3.423, 7.057], [9.998, 2.752, 10.22], [8.584, 0.428, 7.308], [2.542, 1.21, 10.199], [4.034, 3.519, 9.859], [1.662, 7.372, 11.372], [6.418, 3.913, 6.881], [10.377, 4.962, 6.347], [2.784, 7.264, 5.456], [4.425, 7.203, 10.419], [0.069, 7.097, 11.867], [8.93, 5.039, 10.867], [1.115, 8.432, 16.61], [0.256, 6.779, 8.678], [6.043, 2.127, 11.517], [5.593, 8.639, 12.271], [2.973, 2.084, 6.76], [9.431, 7.252, 9.504], [0.846, 8.879, 5.113], [5.513, 6.359, 16.685], [8.918, 4.305, 6.102], [5.88, 2.682, 14.399], [4.117, -0.886, 24.269], [10.737, 6.112, 22.806], [6.603, 0.862, 22.506], [8.581, 4.48, 20.341], [6.601, 4.362, 22.513], [8.188, 2.457, 20.407], [9.639, 3.027, 16.51], [9.143, -0.274, 16.109], [1.825, 4.051, 17.768], [2.816, 5.64, 20.131], [1.352, 7.86, 22.513], [6.5, 8.211, 18.208], [1.349, 4.363, 22.519], [9.92, 7.848, 20.025], [10.09, 1.436, 14.134], [2.824, 0.863, 23.898], [1.63, -0.817, 18.319], [9.365, 2.611, 24.274], [9.326, 0.868, 22.31], [5.453, 9.379, 20.746], [0.753, 4.617, 13.595], [4.079, 0.869, 22.314], [2.98, -0.803, 19.967], [10.736, 2.612, 22.803], [3.526, 1.132, 20.09], [5.267, 2.496, 20.636], [9.911, 0.905, 19.981], [6.692, 2.118, 19.089], [6.602, 7.861, 22.51], [10.61, 5.88, 20.707], [10.494, 5.581, 16.459], [4.077, 7.86, 22.317], [4.115, 2.612, 24.272], [9.323, 4.361, 22.317], [2.823, 4.361, 23.902], [3.275, 7.686, 20.256], [4.811, 8.891, 16.267], [6.666, 7.922, 20.206], [2.823, 7.86, 23.901], [8.333, 1.528, 16.141], [9.366, -0.885, 24.264], [9.364, 6.112, 24.276], [8.072, 7.86, 23.898], [9.418, 7.587, 17.995], [10.74, -0.888, 22.797], [6.924, 2.611, 24.323], [4.074, 4.361, 22.316], [8.074, 0.863, 23.894], [4.114, 6.111, 24.271], [5.49, -0.887, 22.799], [6.926, -0.886, 24.324], [1.674, 2.61, 24.33], [1.27, 4.327, 19.912], [8.072, 4.361, 23.901], [6.726, 4.258, 19.334], [4.545, 4.425, 20.045], [1.677, -0.887, 24.324], [1.674, 6.114, 24.333], [6.924, 6.112, 24.326], [2.883, 3.097, 20.102], [8.135, 6.468, 20.331], [10.592, -0.85, 20.82], [5.486, 2.612, 22.798], [9.326, 7.858, 22.315], [8.228, 9.12, 19.889], [10.173, -0.578, 18.471], [1.352, 0.864, 22.51], [5.487, 6.11, 22.8], [6.914, 2.753, 17.198], [8.189, -1.006, 17.72], [5.278, 6.32, 20.652], [10.669, 2.829, 20.707], [9.413, 10.459, 12.456], [9.861, 4.416, 18.732], [2.915, 0.15, 17.077], [2.673, 6.293, 12.135], [4.685, 0.297, 16.476], [2.584, 3.34, 15.697], [8.003, 7.903, 16.054], [1.301, 6.684, 14.492], [9.256, 7.485, 14.356], [2.229, 3.678, 16.732], [10.169, 7.441, 16.263], [1.44, 1.037, 19.313], [8.338, 0.972, 18.48], [5.479, 6.146, 12.558], [6.998, 7.556, 14.15], [4.85, 1.79, 15.32], [8.071, 7.667, 14.807], [9.755, 0.695, 13.285], [1.036, 5.651, 14.008], [4.144, 9.923, 12.383], [4.026, 7.636, 18.461], [6.654, 0.152, 16.79], [7.342, 2.011, 14.521], [6.137, 4.583, 16.973], [4.854, 1.048, 18.492], [5.823, 4.131, 15.189]]}, "run_times": ["melt and quench of 2 cells with the learned potential PET-MAD, 64 runs (170 atoms): 2,721 to 7,234 s each on 4 vCPUs (AMD EPYC, Intel Xeon).", "r²SCAN relaxation, 125 runs (170 atoms): 143 to 1,451 s each on 16 vCPUs (AMD EPYC, Intel Xeon).", "HSE06 single point, 4 runs (170 atoms): 526 to 774 s each on 16 vCPUs (AMD EPYC, Intel Xeon)."]}